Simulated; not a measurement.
{"formula": "C22H19CuN3O5S", "space_group": "P1", "property": "magnetic ground state among collinear orders", "method": {"name": "r²SCAN+rVV10", "program": "dft", "known_error": "On insulators without a U in our tests, it told rightly whether a magnet has a net moment or is an antiferromagnet in 124 of 135, missed measured ordered moments by 0.4 μB on average, and gave an order to 9 of 22 that really have none. Its competing phases and elements may have used any of our builds. Put on one zero, their energies agreed within 0.13 meV per atom in nine of ten, but about one magnetic run in fifty ended in another state."}, "notes": ["The moments are spins alone, and a site's is that within a sphere whose radius is about 0.4 of its atom's shortest bond.", "A label such as N1 counts that element's sites, in the structure's order.", "r²SCAN binds monovalent Cu in oxides too weakly against divalent Cu and the metal, by about 0.1 eV for each Cu atom in our test against measurement. So it makes Cu₂O unstable against CuO and Cu, though the real one is stable.", "Without a U, the gap in r²SCAN+rVV10 of a compound with moments on an open d shell can be several times too narrow."], "caution": "Some of these results are doubtful; see the notes after them.", "structure": {"cell": {"a": 6.164, "b": 8.993, "c": 10.163, "alpha": 107.78, "beta": 105.27, "gamma": 103.92}, "sites": [["N", "1a", 0.0017, 0.0026, -0.0023], ["N", "1a", 0.088, 0.7693, 0.7492], ["N", "1a", 0.7427, 0.8075, 0.5596], ["H", "1a", 0.0937, 0.386, -0.0068], ["H", "1a", 0.206, 0.4291, 0.3565], ["H", "1a", 0.309, 0.1833, 0.871], ["H", "1a", 0.2737, 0.1873, 0.6468], ["H", "1a", 0.2924, 0.8214, 0.964], ["H", "1a", 0.3153, 0.3128, 0.0773], ["H", "1a", 0.3512, 0.7759, 0.2439], ["H", "1a", 0.4505, 0.4954, 0.6233], ["H", "1a", 0.4488, 0.0958, 0.1855], ["H", "1a", 0.4797, 0.9086, 0.5208], ["H", "1a", 0.5309, 0.6444, 0.8916], ["H", "1a", 0.5659, 0.5994, 0.1344], ["H", "1a", 0.6814, 0.3591, 0.7937], ["H", "1a", 0.7734, 0.2661, 0.4289], ["H", "1a", 0.8337, 0.4675, 0.707], ["H", "1a", 0.8852, 0.288, 0.7204], ["H", "1a", 0.8786, 0.4643, 0.1774], ["H", "1a", 0.965, 0.2201, 0.1382], ["H", "1a", 0.9463, 0.017, 0.4018], ["Cu", "1a", 0.8753, 0.901, 0.7807], ["C", "1a", 0.0424, 0.6883, 0.6032], ["C", "1a", 0.1063, 0.5066, 0.3946], ["C", "1a", 0.1288, 0.0702, 0.4092], ["C", "1a", 0.1393, 0.2748, 0.9915], ["C", "1a", 0.1682, 0.5871, 0.5509], ["C", "1a", 0.1782, 0.0449, 0.2797], ["C", "1a", 0.2592, 0.7534, 0.8486], ["C", "1a", 0.3132, 0.1662, 0.5461], ["C", "1a", 0.3484, 0.5717, 0.6586], ["C", "1a", 0.392, 0.6532, 0.8065], ["C", "1a", 0.4105, 0.1157, 0.2864], ["C", "1a", 0.4958, 0.7543, 0.3139], ["C", "1a", 0.5475, 0.2382, 0.5555], ["C", "1a", 0.5662, 0.8293, 0.4686], ["C", "1a", 0.5926, 0.2113, 0.4238], ["C", "1a", 0.6126, 0.6553, 0.2533], ["C", "1a", 0.7036, 0.1251, 0.9187], ["C", "1a", 0.7465, 0.3438, 0.7023], ["C", "1a", 0.7981, 0.6285, 0.3473], ["C", "1a", 0.8563, 0.7087, 0.501], ["C", "1a", 0.9284, 0.5264, 0.2963], ["C", "1a", 0.9536, 0.1591, 0.0244], ["O", "1a", 0.1447, 0.1888, 0.8502], ["O", "1a", 0.5909, 0.2177, 0.9552], ["O", "1a", 0.6308, 1.0034, 0.793], ["O", "1a", 0.7224, 0.9207, 0.1294], ["O", "1a", 0.9672, 0.7531, 0.0569], ["S", "1a", 0.9436, 0.9163, 0.1053]], "relaxed_in": "r²SCAN+rVV10", "starting_structure": "a measured one from the Crystallography Open Database"}, "values": {"magnetic_order": "ferromagnetic", "kind_of_order_is_decided_in_this_method": false, "net_moment_μB_per_formula_unit": 1.0, "magnetisation_T": 0.024, "site_moments_μB": {"N1": 0.06, "N2": 0.05, "N3": 0.05, "Cu": 0.64, "O3": 0.07}}, "ground_state": {"method": "r²SCAN+rVV10", "program": "dft", "energy_above_hull_meV_per_atom": 224}, "notes_on_the_results": {"notes": ["The lowest orders that were compared lie within 1 meV per magnetic atom of each other, so in this method the crystal would order only below about 10 K, if at all, unless other pairs of spins couple more strongly.", "Its volume ends 6% smaller than in the measured structure from which it began. The calculation leaves out thermal and zero-point expansion.", "The magnetic order is undecided, since the lowest states are too close to rank with confidence. One of them has opposed spins and no net moment, and the values are for another.", "This is the lowest state found from nine collinear starts. With the full k-points, and relaxed only where that promised a gain, the best other state, in which the share of Cu–Cu pairs that are opposed is all at 6.16 Å, none at 8.99 Å and all at 10.16 Å, lies within 0.1 meV per Cu of it."]}}